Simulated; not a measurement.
{"formula": "Ag2CdGeTe2Se2", "space_group": "C2", "property": "Seebeck coefficient against doping and temperature", "of": {"carriers": "holes"}, "method": {"name": "Boltzmann equation at a constant relaxation time, on r²SCAN's bands with spin–orbit coupling and without rVV10", "program": "The DFT code and BoltzTraP2 26.3.1", "known_error": "In our tests on 18 doped crystals with gaps under 1 eV in r²SCAN, it missed 76 measured coefficients by 24 μV/K in the median, and nine in ten by under 100."}, "notes": ["BoltzTraP2 interpolated the bands from 306 k-points that symmetry leaves distinct, and misses further points near the edges by about 2 meV.", "The undoped values hang on the gap, and the coefficient above all on the assumption that electrons and holes have the same relaxation time. At 300 K they hold only for a perfect crystal, since a real one's defects can outnumber so few carriers.", "Each mass is that of one parabolic band with as many holes and the same conductivity or Seebeck coefficient. Those are of the holes alone, and count the undoped crystal's own among them.", "The values without an axis are for grains of all orientations side by side. In so low a symmetry the axes are the conductivity's principal ones, which are found anew at each doping and temperature.", "While one sign of carrier conducts, the coefficient depends on how the relaxation time changes with energy, and not on its length. The second set of values has scattering in proportion to the density of states, which in doped crystals missed measurements by more, nearly always falling short, and sometimes had the wrong sign.", "Doping only moves the Fermi level in the static crystal's bands, which is crude at 10²¹ per cm³. Phonon drag and polarons are left out, and whether the crystal can be so doped or so heated isn't calculated.", "The remaining notes are on the crystal's structure and ground state.", "The ground state's two gaps alone don't show whether spin–orbit coupling has inverted the bands.", "r²SCAN+rVV10 puts Cu's and Ag's filled d levels too high, so such a compound's gap is typically 0.6 to 1.1 eV too narrow, and can close.", "With spin–orbit coupling a gap in r²SCAN+rVV10 is usually too narrow, unless the bands are inverted, so it needn't be nearer the real one than the gap without."], "caution": "Some of these results are doubtful; see the notes after them.", "values": {"net_doping_per_cm3": [1e+18, 1e+19, 1e+20, 1e+21], "seebeck_coefficient_microvolt_per_K": {"300 K": [441, 268, 134, 63], "600 K": [-64, 358, 234, 107], "900 K": [-107, 77, 289, 141]}, "seebeck_coefficient_with_scattering_by_density_of_states_microvolt_per_K": {"300 K": [244, 127, 63, 2], "600 K": [-243, -166, 100, 25], "900 K": [-143, -187, -59, 46]}, "seebeck_coefficient_by_axis_microvolt_per_K": {"best conducting": {"300 K": [432, 256, 124, 68], "600 K": [-67, 347, 220, 112], "900 K": [-100, 87, 298, 145]}, "second": {"300 K": [437, 269, 141, 64], "600 K": [-49, 364, 244, 109], "900 K": [-97, 85, 283, 144]}, "third": {"300 K": [464, 287, 140, 54], "600 K": [-80, 364, 239, 98], "900 K": [-126, 56, 285, 131]}}, "conductivity_over_relaxation_time_1e18_per_ohm_m_s": {"300 K": [0.043, 0.4, 3.5, 30], "600 K": [0.19, 0.37, 3.3, 28], "900 K": [0.92, 0.76, 3.0, 25]}, "conductivity_over_relaxation_time_by_axis_1e18_per_ohm_m_s": {"best conducting": {"300 K": [0.056, 0.51, 4.1, 35], "600 K": [0.21, 0.42, 3.7, 32], "900 K": [0.98, 0.82, 3.3, 29]}, "second": {"300 K": [0.044, 0.4, 3.6, 32], "600 K": [0.2, 0.39, 3.5, 29], "900 K": [0.94, 0.79, 3.2, 27]}, "third": {"300 K": [0.031, 0.3, 3.0, 25], "600 K": [0.16, 0.31, 2.8, 23], "900 K": [0.85, 0.68, 2.6, 20]}}, "undoped_seebeck_coefficient_microvolt_per_K": {"300 K": -320, "600 K": -168, "900 K": -122}, "undoped_seebeck_coefficient_with_scattering_by_density_of_states_microvolt_per_K": {"300 K": -432, "600 K": -209, "900 K": -137}, "undoped_seebeck_coefficient_by_axis_microvolt_per_K": {"best conducting": {"300 K": -336, "600 K": -166, "900 K": -115}, "second": {"300 K": -288, "600 K": -159, "900 K": -112}, "third": {"300 K": -339, "600 K": -180, "900 K": -140}}, "undoped_conductivity_over_relaxation_time_1e18_per_ohm_m_s": {"300 K": 0.0079, "600 K": 0.25, "900 K": 0.97}, "undoped_conductivity_over_relaxation_time_by_axis_1e18_per_ohm_m_s": {"best conducting": {"300 K": 0.0092, "600 K": 0.27, "900 K": 1.0}, "second": {"300 K": 0.0081, "600 K": 0.26, "900 K": 0.98}, "third": {"300 K": 0.0065, "600 K": 0.22, "900 K": 0.89}}, "undoped_carriers_of_each_sign_per_cm3": {"300 K": 2.4e+16, "600 K": 9.2e+17, "900 K": 5e+18}, "fermi_level_below_the_valence_band_top_eV": {"300 K": [-0.06, 0.01, 0.1, 0.28], "600 K": [-0.18, -0.08, 0.06, 0.26], "900 K": [-0.24, -0.18, -0.01, 0.22]}, "conductivity_mass_in_electron_masses": {"300 K": [0.65, 0.7, 0.8, 0.93], "600 K": [0.8, 0.81, 0.84, 1.0], "900 K": [0.92, 0.93, 0.95, 1.1]}, "seebeck_mass_in_electron_masses": {"300 K": [0.69, 0.79, 1.1, 2.1], "600 K": [1.2, 1.2, 1.4, 2.0], "900 K": [1.5, 1.5, 1.6, 1.9]}, "highest_power_factor_over_relaxation_time_1e10_W_per_m_K2_s": {"300 K": 12, "600 K": 32, "900 K": 50}, "doping_at_that_power_factor_per_cm3": {"300 K": 1e+21, "600 K": 9e+20, "900 K": 9e+20}, "seebeck_coefficient_at_that_power_factor_microvolt_per_K": {"300 K": 63, "600 K": 111, "900 K": 146}, "with_a_coefficient_of_at_least_100_microvolt_per_K": {"highest_power_factor_over_relaxation_time_1e10_W_per_m_K2_s": {"300 K": 7.4}, "doping_at_that_power_factor_per_cm3": {"300 K": 2e+20}, "seebeck_coefficient_at_that_power_factor_microvolt_per_K": {"300 K": 101}}, "gap_of_these_bands_eV": 0.24}, "structure": {"cell": {"a": 13.625, "b": 6.096, "c": 6.067, "beta": 115.02}, "sites": [["Ag", "4c", 0.2481, 0, 0.2837], ["Cd", "2a", 0, 0.5347, 0], ["Ge", "2b", 0, 0.0522, 0.5], ["Te", "4c", 0.1307, 0.7986, 0.8459], ["Se", "4c", 0.114, 0.2608, 0.3693]], "relaxed_in": "r²SCAN+rVV10", "starting_structure": "a calculated one from the Open Quantum Materials Database"}, "ground_state": {"method": "r²SCAN+rVV10", "program": "dft", "energy_above_hull_meV_per_atom": 34, "magnetic_order": "none"}, "notes_on_the_results": {"notes": ["The undoped crystal's own electrons and holes change the coefficient by 10 μV/K or more up to 10¹⁹ per cm³ at 600 K and up to 10²⁰ at 900 K, and the second set's often at heavier doping and lower temperature too. Those values, of which some even have their sign reversed, hang on the gap, and on giving electrons and holes the same relaxation time. r²SCAN usually makes a gap too narrow. HSE06 gives these bands a gap of 0.67 eV.", "The bands have a gap of 0.24 eV, against a gap of 0.35 eV without spin–orbit coupling.", "Within 0.3 eV of their top, the valence bands have maxima at a point near k = (0, 0, 0.03) (one valley, with one spin), at a point near k = (0.11, 0, −0.03) (2 valleys, with one spin, 0.03 eV lower) and at a point near k = (0.17, 0.47, −0.5) (2 valleys, with one spin, 0.23 eV lower). Here k is in the reciprocal axes of the conventional cell. Valleys with a barrier of under 15 meV between them count as one. Where the coupling parts the spins, a valley that is named for a point may lie beside it.", "The highest power factor is sought among the dopings of 10¹⁷ to 10²¹ per cm³ that give the coefficient the carriers' own sign, and leave the Fermi level within 0.5 eV of the gap. At 300 K it is still rising at one of those limits. At 300 K its coefficient is under 100 μV/K in size, so the carriers' own conduction of heat would leave a poor thermoelectric."]}, "run_times": {"this_property": ["r²SCAN single point, 2 runs (8 atoms): 8 s (48 k-points) and 28 s (180 k-points) on 4 vCPUs (Intel Xeon 6975P-C).", "r²SCAN single point with band energies, 2 runs (8 atoms, 96 k-points): 15 s (bands at 5 k-points) and 68 s (bands at 185 k-points) on 4 vCPUs (Intel Xeon 6975P-C).", "r²SCAN+SOC single point with band energies (8 atoms, 75 k-points, bands at 55 k-points): 4 s on one H100 GPU.", "r²SCAN+SOC single point with band energies, 2 runs (8 atoms, 75 k-points): 39 s (bands at 14 k-points) and 4.2 min (bands at 157 k-points) on 4 vCPUs (Intel Xeon 6975P-C).", "r²SCAN+SOC single point with band energies (8 atoms, 75 k-points, bands at 112 k-points): 41 s on 16 vCPUs (AMD EPYC).", "BoltzTraP2, band interpolation and Boltzmann transport (8 atoms, 8 bands, 306 irreducible k-points): 20 s on 4 vCPUs (Intel Xeon).", "BoltzTraP2, band interpolation and search for valleys (8 atoms, 8 bands, 306 irreducible k-points): 16 s on 4 vCPUs (Intel Xeon).", "Together these used 41 vCPU-minutes and 4 s of an H100."]}}